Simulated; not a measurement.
{"formula": "MgPd9Al2", "space_group": "P4/mmm", "property": "orbital make-up of the electronic states", "method": {"name": "r²SCAN, with Löwdin's projections of the states", "program": "our DFT code", "known_error": "In our tests on 61 crystals, our DFT code and VASP agreed within 0.05 eV on a centre and 1 point on a share nine times in ten, but another choice of orbitals often changes a share by 10 to 60% of itself, and typically moves a centre by 0.1 eV, or by 0.3 for an early metal's d and 0.7 for a metal's p."}, "notes": ["Our DFT code projects the states on free atoms' orbitals, made orthogonal by Löwdin's method, and our own script averages over energy, so counts and shares are approximate.", "A shell's centre is the mean energy of the middle 80% of its filled states, over all its element's atoms, and its marks are the means around their 10% and 90% points. Its count includes its share of the bonds, so a formally empty shell has one too.", "Energies are from the Fermi level, and states are counted down to −12 eV, or −17 for Al 3p. A shell may have gaps between its marks, so its centre is a mean and needn't be a level. Weight in a distant band can pull a mark far out, and the centre too.", "Densities of states are of both spins, and are converged to about 5%, except beside narrow peaks and in dips. Those at the Fermi level are averaged over about 0.1 eV, so beside a steep edge they take in its tail.", "The rest of the states lies in shells that aren't named, such as most elements' outer s, or in no orbital, as between the atoms. Most metals' empty p shells aren't projected on, so their neighbours' counts and shares take in part of that weight."], "structure": {"cell": {"a": 3.907, "c": 11.583}, "sites": [["Mg", "1a", 0, 0, 0], ["Pd", "1c", 0.5, 0.5, 0], ["Pd", "2e", 0, 0.5, 0.5], ["Pd", "2h", 0.5, 0.5, 0.3363], ["Pd", "4i", 0, 0.5, 0.1732], ["Al", "2g", 0, 0, 0.3343]], "relaxed_in": "r²SCAN", "starting_structure": "a calculated one from the Alexandria database"}, "values": {"filled_shells": {"Pd 4d": {"electrons_per_atom": 9.4, "centre_eV": -2.74, "lower_mark_eV": -4.7, "upper_mark_eV": -0.8}, "Al 3p": {"electrons_per_atom": 1.9, "centre_eV": -3.9, "lower_mark_eV": -5.8, "upper_mark_eV": -1.2}}, "states_at_the_fermi_level_per_eV_per_atom": 0.83, "mean_states_per_eV_per_atom_in_ranges_from_the_fermi_level": {"−1.5 to 0 eV": 1.2, "−0.3 to 0 eV": 1.08, "0 to 0.3 eV": 0.57, "0 to 1.5 eV": 0.27}, "shares_at_the_fermi_level_percent": {"Pd 4d": 78, "Al 3p": 3, "the rest": 19}, "states_at_the_fermi_level_per_eV_per_atom_of_its_element": {"Pd 4d": 0.86, "Al 3p": 0.14}}, "ground_state": {"method": "r²SCAN", "program": "our DFT code", "energy_above_hull_meV_per_atom": 37, "magnetic_order": "none"}, "notes_on_the_results": {"notes": ["Within 1.5 eV of the Fermi level the density of states, per eV and atom and averaged over about 0.1 eV, is highest (2.24) at the lower end of that range. Within 1.5 eV of the Fermi level it is lowest (0.15) at +0.85 eV."]}, "run_times": {"this_property": ["Our DFT code, r²SCAN single point with density of states (12 atoms, 243 k-points, 1,734-point k-mesh for the density of states): 20 s on 16 vCPUs (AMD EPYC)."]}}